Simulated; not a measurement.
{"formula": "Sr2Pt3Zn4Al", "space_group": "P-4m2", "property": "Bader charges", "method": {"name": "r²SCAN, with Bader's analysis of the density", "program": "our DFT code", "known_error": "In our tests on over 100 crystals, our DFT code's and VASP's mean charges of an element differed by 0.01 e in the median, and by about 0.3 e at most, in perchlorates, where our DFT code's match a calculation with all the electrons."}, "notes": ["Sites are numbered by element in the order of the structure's list, and are given only where an element's atoms differ by 0.05 e or more.", "A Bader charge is not an oxidation state: in a salt it's usually smaller, and in an alloy it also counts how the atoms share the space.", "Our own script averages the atoms' charges, and gives any maximum of the density on a bond between two like atoms of a non-metal or metalloid to those atoms.", "Electrons between the atoms, as in an electride, count as an atom's unless the density has a maximum there.", "The values leave out spin–orbit coupling."], "structure": {"cell": {"a": 4.15, "c": 11.343}, "sites": [["Sr", "2g", 0, 0.5, 0.2567], ["Pt", "1a", 0, 0, 0], ["Pt", "2g", 0, 0.5, 0.6342], ["Zn", "1c", 0.5, 0.5, 0.5], ["Zn", "1d", 0, 0, 0.5], ["Zn", "2g", 0, 0.5, 0.861], ["Al", "1b", 0.5, 0.5, 0]], "relaxed_in": "r²SCAN", "starting_structure": "a calculated one from the Alexandria database"}, "values": {"mean_charges_e": {"Sr": 1.4, "Pt": -1.37, "Zn": 0.08, "Al": 0.97}, "charges_of_unlike_sites_e": {"Pt1": -1.44, "Pt2": -1.33, "Zn1": 0.38, "Zn2": 0.38, "Zn3": -0.22}, "mean_basin_volumes_Å3": {"Sr": 17.9, "Pt": 27.3, "Zn": 16.0, "Al": 13.8}}, "ground_state": {"method": "r²SCAN", "program": "our DFT code", "energy_above_hull_meV_per_atom": 84, "magnetic_order": "none"}, "run_times": {"this_property": ["Our DFT code, r²SCAN single point with Bader charges (10 atoms, 432 k-points): 45 s on 4 vCPUs (Intel Xeon)."]}}